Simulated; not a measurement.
{"formula": "Hf2SnC", "space_group": "P6_3/mmc", "property": "phonon-limited electrical resistivity", "method": {"name": "Harmonic phonons and their coupling to the electrons by linear response in PBEsol, with spin–orbit coupling, and then the Boltzmann equation, whose result our own script scales to the converged plasma energy", "program": "dft", "known_error": "In our tests on 16 heavy metals it gave 0.6 to 1.3 times the measured resistivities, and typically 0.85 times."}, "notes": ["The mesh of phonons stands for a supercell 13 Å wide. The electrons' smearing of 0.4 eV, with which the phonons were calculated, can hide a weak charge-density wave. For the sums over the Fermi surface, the phonons and their coupling were interpolated onto a much denser mesh.", "The resistivity that is given without an axis is the inverse of the conductivity's mean over directions, the mean free path is a mean too, and the plasma energy a root mean square.", "In our tests on 19 superconductors, which were without spin–orbit coupling, λ in PBEsol missed the value inferred from experiment by a factor of 1.4 on average.", "It's in PBEsol since we don't run r²SCAN's linear response with spin–orbit coupling."], "caution": "Some of these results are doubtful; see the notes after them.", "structure": {"cell": {"a": 3.329, "c": 14.432}, "sites": [["Hf", "4f", "1/3", "2/3", 0.585], ["Sn", "2c", "1/3", "2/3", 0.25], ["C", "2a", 0, 0, 0]], "relaxed_in": "r²SCAN", "starting_structure": "a calculated one from the Materials Project"}, "values": {"resistivity_300K_microohm_cm": 16, "resistivity_by_axis_300K_microohm_cm": {"a": 13, "c": 29}, "resistivity_rise_300K_percent_per_K": 0.38, "resistivity_77K_microohm_cm": 2.6, "resistivity_of_8nm_wire_along_best_of_three_axes_300K_microohm_cm": 25, "current_weighted_mean_free_path_300K_nm": 9.8, "drude_lifetime_300K_fs": 13, "electronic_thermal_conductivity_by_wiedemann_franz_300K_W_per_m_K": 45, "plasma_energy_eV": 4.9, "plasma_energy_by_axis_eV": {"a": 5.4, "c": 3.6}, "root_mean_square_fermi_speed_1e6_m_per_s": 0.64, "states_of_both_spins_at_fermi_level_per_eV_per_atom": 0.38, "electron_phonon_coupling_lambda": 0.34, "transport_electron_phonon_coupling": 0.35, "phonon_energy_below_which_half_of_the_transport_coupling_lies_meV": 16, "phonon_energy_below_which_half_of_the_resistivity_at_77K_lies_meV": 14}, "ground_state": {"method": "r²SCAN", "program": "dft", "energy_above_hull_meV_per_atom": 0, "magnetic_order": "none"}, "notes_on_the_results": {"notes": ["The values aren't for the structure given, but for the one to which it relaxes again in PBEsol without spin–orbit coupling, where its volume is 2.1% smaller.", "In μΩ cm, the resistivity is 1207 times the transport coupling, λ_tr, over the square of the plasma energy in eV, times 0.92 for how fully 300 K excites the phonons, and times 0.97 for the rest: the current favours the states that scatter least, and the bands change within kT of the Fermi level. The rise with temperature and the value at 77 K are by Ziman's formula, which at 77 K lay 10 to 80% above the full Boltzmann equation in our tests.", "The wire is a square one along a, the best of three directions at right angles, whose walls scatter every electron diffusely. Wires in other directions may differ: in our two tests on cubic metals, they gave up to 7% more in NiAl, and about twice as much in ReO₃.", "The mean free path isn't scaled to the converged plasma energy, and its convergence with the mesh for the Fermi surface wasn't checked. With an eighth of the points on the mesh for the Fermi surface, the resistivity comes out within 1%, and the wire's differs by 1%. The full mesh's density of states is within 3% of the converged one. The phonons' own mesh wasn't refined. At q = (0, 0, 0.5) and q = (0.5, 0, 0.5) in the reciprocal axes of the cell that is given, where a distortion would double the primitive cell, the phonons are merely interpolated, so an instability there could be missed."]}, "run_times": {"this_property": ["PBEsol single point, 2 runs (8 atoms): 5 s (98 k-points) and 11 s (900 k-points) on 4 vCPUs (AMD EPYC).", "PBEsol relaxation, 2 runs (8 atoms, 5 steps): 13 s (363 k-points) and 22 s (900 k-points) on 4 vCPUs (AMD EPYC).", "PBEsol+SOC DFPT electron–phonon coupling with its ground state, Boltzmann resistivity and Eliashberg equations (8 atoms, 432 k-points, 16-point q-mesh, 8,192-point fine k- and q-mesh): 59 min on 60 vCPUs (Intel Xeon).", "Together these used 59 vCPU-hours."]}}